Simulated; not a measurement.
{"material": "amorphous La₅₆Al₄₄ oxide", "family": "amorphous high-κ oxides", "design": {"base": "La", "second": "Al", "second_percent": 44, "third": null, "third_percent": 0, "fourth": null, "fourth_percent": 0, "nitrogen": 0}, "nominal_atomic_percent": {"Al": 17.6, "La": 22.4, "O": 60.0}, "method": "One cell of this glass, which learned potentials quenched from the melt and DFT then relaxed. One cell's values scatter about the glass's. Springs kept the hot anions from pairing. So fast a quench leaves more disorder than a real glass has, and the composition may really crystallise or unmix. VASP then calculated the cells in r²SCAN+rVV10 at one k-point, without spin. A cell counts as relaxed if no force is over 0.15 eV/Å. A learned potential proposes how the ions follow a strain or a field, and directions in which it slides are pinned. That can leave one cell's modulus a fifth too high. The moduli are Voigt's averages, an upper bound. Neighbours are counted within 1.32 times the cation's usual distance to its three nearest anions, and their means are over the cations. The mean bond length averages each kind of bond's median. The formation energy is from the elements' crystals and molecules, whose runs had their own cutoff and k-meshes, with no correction. The electrons' responses are plain r²SCAN's. The spectrum is of independent electrons on a finer mesh, with the empty bands raised by HSE06's shift. Tauc's line is fitted where α is 30,000 to 200,000 per cm, and no gap is given where it ends well below the cells' lowest transitions. The index is at 633 nm, from ε∞ in a finite field, with that spectrum's dispersion.", "check_against_measurements": {"summary": "Against measurements on dense films and bulk glasses of oxides and oxynitrides, this method's mean error, and its root-mean-square error in a change, were: density 1% low and 5% (45 cases); Young's modulus 18% low and 21% (29 cases); index 1% high and 3% (34 cases); dielectric constant κ 3% low and 37% (76 cases); Tauc gap 13% low and 23% (31 cases, and 1 with no value). Over amorphous materials of all sorts, they were 1% high and 2% for 50 bond lengths, and 1% high and 13% for 53 coordination numbers. No formation energy or thermal conductivity was compared.", "properties": {"density": {"bar": "met", "least_change_taken_as_resolved": "12%"}, "Young's modulus": {"bar": "missed, with an error in a change of 21% (23% among films), against a bar of 11% and 64% for predicting no change", "least_change_taken_as_resolved": "26%"}, "refractive index": {"bar": "missed, with an error in a change of 4.1% among films, against a bar of 3.5% and 19% for predicting no change", "least_change_taken_as_resolved": "7%"}, "dielectric constant κ": {"bar": "missed, with an error in a change of 37% (45% among films), against a bar of 15% and 90% for predicting no change", "least_change_taken_as_resolved": "57%"}, "Tauc gap": {"bar": "missed, with an error in a change of 23%, against a bar of 9% and 39% for predicting no change", "least_change_taken_as_resolved": "26%"}, "mean bond length": {"bar": "missed, with an error in a change of 2.7% among films, against a bar of 2% and 22% for predicting no change", "least_change_taken_as_resolved": "4%"}, "mean coordination number": {"bar": "missed, with an error in a change of 13% (15% among films), against a bar of 10% and 69% for predicting no change", "least_change_taken_as_resolved": "17%"}}}, "known_limit": "In the comparison with measurements, five of nine films with much La or Zr had a calculated κ of 1.6 to 1.8 times the measured one, though two of LaLuO₃ had a third too little. So a rise in κ that comes from adding either may not be real.", "atoms_in_the_cell": {"Al": 18, "La": 22, "O": 60}, "density_g_per_cm3": 5.232, "youngs_modulus_gpa": 95.36, "mean_coordination": 5.7, "mean_bond_length_angstrom": 2.267, "formation_energy_ev_per_atom": -3.528, "bulk_modulus_gpa": 92.008, "shear_modulus_gpa": 35.924, "failures": [], "structure_from_the_learned_potential": {"cubic_cell_side_angstrom": 11.286, "positions_angstrom": {"Al": [[2.48, 2.881, 3.973], [7.289, 8.654, 2.695], [2.81, 8.175, 1.774], [5.414, 6.973, 9.022], [6.402, 10.222, 9.733], [6.726, 1.294, 0.157], [5.716, 6.622, 0.933], [5.139, 8.77, 5.15], [2.468, 6.677, 7.44], [1.808, 10.045, 0.375], [0.261, 2.308, 6.332], [7.387, 6.586, 4.794], [1.988, 8.314, 4.877], [5.704, 1.42, 7.649], [9.861, 3.398, 3.792], [3.065, 11.103, 5.818], [4.777, 1.531, 4.785], [9.592, 2.2, 0.834]], "La": [[0.76, 4.224, 1.751], [2.809, 5.886, 10.637], [3.509, 9.666, 8.457], [11.174, 9.804, 6.638], [9.221, 10.295, 0.29], [8.943, 6.04, 1.106], [3.235, 2.449, 0.123], [8.013, 8.068, 7.618], [7.173, 4.36, 9.795], [6.561, 3.295, 2.728], [10.836, 4.208, 9.583], [10.888, 5.936, 6.126], [3.824, 5.681, 3.918], [10.555, 8.573, 3.036], [11.022, 7.651, 9.861], [1.084, 0.272, 3.194], [8.735, 0.858, 8.374], [3.258, 3.498, 7.399], [8.33, 0.163, 4.659], [0.76, 0.86, 9.329], [5.011, 10.976, 2.247], [7.52, 3.862, 6.387]], "O": [[7.085, 1.971, 9.911], [8.84, 3.522, 8.26], [2.544, 11.132, 10.505], [1.161, 5.993, 8.436], [2.061, 8.293, 0.098], [3.728, 7.109, 8.575], [3.727, 7.85, 4.671], [5.302, 6.215, 10.574], [0.926, 2.97, 7.827], [4.413, 9.935, 6.241], [6.161, 1.109, 3.854], [2.962, 9.972, 1.793], [11.196, 9.99, 9.319], [7.206, 1.351, 6.703], [9.112, 6.108, 9.987], [8.728, 10.092, 6.526], [0.468, 5.72, 11.25], [0.18, 7.814, 5.04], [10.659, 0.939, 7.002], [8.264, 2.824, 4.24], [6.859, 7.913, 1.181], [0.919, 2.758, 10.952], [6.606, 6.047, 8.178], [5.784, 8.685, 9.156], [2.015, 8.218, 6.794], [2.164, 11.174, 7.401], [3.093, 4.513, 1.144], [1.709, 7.778, 3.056], [4.189, 7.099, 1.716], [10.259, 7.703, 7.59], [4.232, 3.146, 4.324], [10.567, 3.464, 5.427], [6.674, 5.14, 1.244], [10.494, 10.596, 4.256], [9.39, 3.829, 0.24], [9.944, 1.126, 10.708], [5.345, 1.869, 1.105], [8.39, 10.0, 2.541], [5.439, 0.052, 8.741], [1.626, 1.95, 5.228], [2.195, 2.158, 2.395], [0.314, 10.43, 1.231], [10.467, 2.285, 2.461], [8.59, 6.02, 5.955], [8.115, 10.069, 9.429], [2.984, 5.498, 6.27], [8.249, 7.413, 3.492], [6.342, 5.227, 4.375], [3.597, 0.409, 4.148], [4.333, 1.317, 6.467], [6.469, 7.791, 5.731], [1.81, 10.082, 4.952], [10.058, 4.98, 3.043], [1.851, 4.5, 3.859], [5.934, 9.331, 3.634], [3.381, 3.866, 9.603], [5.64, 3.198, 7.833], [9.976, 8.131, 0.75], [6.386, 10.831, 0.108], [8.001, 1.591, 1.331]]}}, "structure_relaxed_by_dft": {"cubic_cell_side_angstrom": 11.263, "positions_angstrom": {"Al": [[2.515, 2.84, 3.981], [7.252, 8.638, 2.679], [2.818, 8.191, 1.751], [5.394, 6.931, 8.983], [6.401, 10.157, 9.734], [6.7, 1.281, 0.132], [5.7, 6.604, 0.912], [5.12, 8.738, 5.147], [2.441, 6.674, 7.438], [1.818, 10.063, 0.345], [0.259, 2.304, 6.303], [7.38, 6.567, 4.775], [1.988, 8.292, 4.864], [5.709, 1.431, 7.721], [9.836, 3.396, 3.767], [3.061, 11.086, 5.824], [4.812, 1.522, 4.843], [9.588, 2.206, 0.792]], "La": [[0.761, 4.209, 1.763], [2.801, 5.87, 10.63], [3.503, 9.658, 8.464], [11.167, 9.777, 6.634], [9.164, 10.321, 0.339], [8.916, 6.049, 1.087], [3.217, 2.426, 0.145], [8.002, 8.044, 7.617], [7.141, 4.341, 9.782], [6.559, 3.292, 2.726], [10.815, 4.21, 9.568], [10.899, 5.887, 6.142], [3.83, 5.653, 3.903], [10.523, 8.54, 3.05], [10.997, 7.668, 9.86], [1.095, 0.251, 3.177], [8.718, 0.821, 8.341], [3.248, 3.488, 7.363], [8.324, 0.167, 4.669], [0.775, 0.877, 9.299], [5.014, 10.984, 2.267], [7.487, 3.864, 6.389]], "O": [[6.995, 1.917, 9.823], [8.837, 3.526, 8.251], [2.568, 11.175, 10.475], [1.136, 5.99, 8.446], [2.104, 8.319, 0.043], [3.71, 7.083, 8.56], [3.71, 7.804, 4.673], [5.286, 6.176, 10.538], [0.9, 2.991, 7.797], [4.403, 9.908, 6.235], [6.168, 1.104, 3.86], [2.96, 9.99, 1.774], [11.256, 9.972, 9.269], [7.171, 1.363, 6.697], [9.09, 6.138, 9.953], [8.701, 10.079, 6.546], [0.456, 5.731, 0.011], [0.207, 7.74, 5.019], [10.621, 0.942, 6.955], [8.255, 2.808, 4.233], [6.845, 7.894, 1.158], [0.864, 2.76, 10.979], [6.586, 5.998, 8.143], [5.78, 8.632, 9.144], [2.001, 8.218, 6.791], [2.157, 11.169, 7.399], [3.095, 4.5, 1.152], [1.697, 7.83, 3.023], [4.174, 7.082, 1.692], [10.247, 7.701, 7.581], [4.255, 3.137, 4.371], [10.576, 3.467, 5.379], [6.652, 5.119, 1.227], [10.476, 10.569, 4.238], [9.313, 3.826, 0.205], [9.902, 1.14, 10.622], [5.349, 1.889, 1.092], [8.329, 10.004, 2.559], [5.433, 11.257, 8.731], [1.641, 1.923, 5.232], [2.238, 2.125, 2.396], [0.318, 10.45, 1.186], [10.445, 2.29, 2.431], [8.591, 5.988, 5.922], [8.124, 10.004, 9.444], [2.89, 5.484, 6.251], [8.227, 7.401, 3.467], [6.318, 5.219, 4.331], [3.611, 0.434, 4.174], [4.338, 1.312, 6.517], [6.459, 7.763, 5.72], [1.82, 10.061, 4.944], [10.003, 4.972, 2.998], [1.875, 4.459, 3.851], [5.882, 9.284, 3.61], [3.318, 3.816, 9.587], [5.631, 3.222, 7.832], [9.935, 8.151, 0.753], [6.377, 10.791, 0.123], [8.006, 1.562, 1.28]]}}, "run_times": ["melt and quench on the learned potential PET-MAD-S 1.6 (with VASP's single points, to correct its pressure), 6 runs (100 atoms): 6,415 to 9,194 s each on 4 vCPUs (AMD EPYC, Intel Xeon).", "r²SCAN+rVV10 relaxation in VASP, 6 runs (100 atoms): 487 to 689 s each on 16 vCPUs (AMD EPYC).", "r²SCAN response to a field in VASP, 4 runs (100 atoms): 2,540 to 3,140 s each on 16 vCPUs (AMD EPYC, Intel Xeon).", "r²SCAN+rVV10 force constants in VASP, 4 runs (100 atoms): 886 to 1,556 s each on 16 vCPUs (AMD EPYC).", "r²SCAN+rVV10 elastic constants in VASP, 6 runs (100 atoms): 1,343 to 2,315 s each on 16 vCPUs (AMD EPYC).", "HSE06 levels in VASP, 4 runs (100 atoms): 283 to 625 s each on 16 vCPUs (AMD EPYC, Intel Xeon).", "r²SCAN optical spectrum in VASP, 4 runs (100 atoms): 888 to 1,522 s each on 16 vCPUs (AMD EPYC)."]}